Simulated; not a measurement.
{"material": "ZrO2 with Ta on 6.25% of the cation sites and N on 3.12% of the anion sites, stress-free", "series": ["Fluorite oxides with 2 Ta on cation sites and 2 N on anion sites, in a cell of 32 formula units, stress-free: the host changes", "ZrO2 with 2 X on cation sites and 2 N on anion sites, in a cell of 32 formula units, stress-free: the element X changes", "ZrO2 with n Ta on cation sites and n N on anion sites, in a cell of 32 formula units, stress-free: the number n changes"], "method": "Plane-wave PAW DFT in our DFT code, with static nuclei, in a neutral periodic cell of 32 formula units, Zr30Ta2O62N2. Structures were searched with the learned potential PET-MAD, which also proposed the steps, and relaxed on r²SCAN+rVV10's forces at the k-point (¼, ¼, ¼). Values in r²SCAN, PBEsol and LDA are each relaxed again in that functional, on its own lattice, and HSE06's are single points on the r²SCAN+rVV10 structures. Energies, gaps and charges are taken on four k-points that include Γ, after a search for lower electronic states, which also tries spin in the main method, and in the others if the gap is narrow. A gap is between the last filled and the first empty level there, a defect's included. The smooth cutoff is centred at 570 eV, or 510 eV in HSE06. The cell's edges are free and its angles held, but for the monoclinic phase's own. The polar phase's long axis is a, its polar and spacer layers alternate along b, and its polar axis is c. Space groups are those of the pure oxides. Each phase was tested for a plateau by relaxing its atoms further, towards 0.001 eV/Å, and then its cell if they moved, and any fall of over 0.5 meV per formula unit was kept. The cations are in one fixed quasi-random arrangement. Coordinations are Hoppe's effective ones, with their weighted bond lengths. PET-MAD tried each compensating vacancy or guest anion on each site in turn, separately in each stress-free phase. The search for the tetragonal phase leans against forms in which Hf and Zr lose their eighth bond, and of two searches for a sevenfold phase, one that keeps it whole is preferred to one that half collapses. Two cells' levels are lined up by the mean electrostatic potential at their O atoms. There is no vibrational, surface or interface energy.", "known_errors": ["The checks against measurements give mean differences, for r²SCAN+rVV10 unless another method is named. Our marks were set beforehand. A value's is in brackets, and changes between compositions or stresses have to be within 50% of their size, with 80% going the right way.", "The polar phase's lattice constants, against measured ones of HfO2 with Ce, Y or Zr and of ZrO2: 0.6% off on 16 values (mark 1%). This met our marks.", "The HSE06 gap, against a film of Hf0.5Zr0.5O2: 6% too high on 1 value (mark 10%). This met our marks.", "The tetragonal phase's energy over the monoclinic's at 0 K, against the heats of that change in hot HfO2 and ZrO2: 28% too high on 2 values (mark 30%); the change is 98% off. This missed our marks.", "Whether the dopants with which one lab found a high remanent polarisation (Y, La, Sr, Ba, Nd, Sm and Er) favour polar over monoclinic HfO2, at 6.25%, more than those with a low one (Al, Ga, In, Mg, Co and Ni): 42 of 42 pairs go the right way. This met our marks. The order within either group wasn't tested.", "Which way HfO2's phases move with more Y, Sr, Ba, Mg or Ce, against experiment: 5 of 6 go the right way. This met our marks. The wrong one is Mg's.", "Other dopants weren't checked, nor the effects of vacancies or strain.", "VASP's r²SCAN+rVV10 differs by 6% on 23 energies (of 36 meV per formula unit on average).", "In undoped crystals, on 33 energies (of 47 meV per formula unit on average), the differences from the RPA are 6% for r²SCAN+rVV10, 33% for r²SCAN, 13% for PBEsol, 35% for LDA and 50% for HSE06.", "A doped cell's stress-free phases are searched twice, the second time harder. So a lower form may remain.", "Another quasi-random arrangement of the dopants changed 84 energies between phases by 24% on average, and 28 meV per formula unit at most."], "energy_over_the_polar_phase_meV_per_formula_unit": {"monoclinic (P2₁/c)": {"r²SCAN+rVV10": -40.5, "r²SCAN": -56.7, "PBEsol": -59.2, "LDA": -46.7, "HSE06": -69.4, "methods_agree_on_the_sign": "yes"}, "antipolar orthorhombic (Pbca)": {"r²SCAN+rVV10": -11.4, "r²SCAN": -7.3, "PBEsol": -9.6, "LDA": -11.9, "HSE06": -5.4, "methods_agree_on_the_sign": "yes"}, "tetragonal (P4₂/nmc)": {"r²SCAN+rVV10": 28.5, "r²SCAN": 29.5, "PBEsol": 30.2, "LDA": 17.6, "HSE06": 32.3, "methods_agree_on_the_sign": "yes"}}, "lowest_of_these": {"r²SCAN+rVV10": "monoclinic", "r²SCAN": "monoclinic", "PBEsol": "monoclinic", "LDA": "monoclinic", "HSE06": "monoclinic"}, "r²SCAN+rVV10_over_the_polar_phase_in_two_other_quasi_random_arrangements_searched_once_meV_per_formula_unit": [{"monoclinic": -41.7, "antipolar": -14.6, "tetragonal": 35.0}, {"monoclinic": -39.0, "antipolar": -8.5, "tetragonal": 29.9}], "changes": {"from": "ZrO2, stress-free", "the monoclinic (P2₁/c) phase's energy over the polar phase's, in meV per formula unit": {"r²SCAN+rVV10": -6.3, "r²SCAN": -6.3, "PBEsol": -6.5, "LDA": -7.2, "HSE06": -6.7, "methods_agree_on_the_sign": "yes"}, "the antipolar orthorhombic (Pbca) phase's energy over the polar phase's, in meV per formula unit": {"r²SCAN+rVV10": 2.4, "r²SCAN": 2.7, "PBEsol": 1.6, "LDA": 1.3, "HSE06": 2.0, "methods_agree_on_the_sign": "too close to tell"}, "the tetragonal (P4₂/nmc) phase's energy over the polar phase's, in meV per formula unit": {"r²SCAN+rVV10": 1.7, "r²SCAN": -0.9, "PBEsol": 4.2, "LDA": 7.5, "HSE06": 0.6, "methods_agree_on_the_sign": "too close to tell"}, "the polar phase's gap, in eV": {"r²SCAN+rVV10": -0.57, "r²SCAN": -0.54, "PBEsol": -0.49, "LDA": -0.53, "HSE06": -0.7, "methods_agree_on_the_sign": "yes"}, "the polar phase's last filled and first empty levels, in eV": {"HSE06": [0.51, -0.19]}}, "phases": {"polar orthorhombic (Pca2₁)": {"search": "PET-MAD relaxed 171 starts, of which 171 kept this phase, and r²SCAN+rVV10 refined 18.", "r²SCAN+rVV10": {"a_b_c_A": [5.266, 5.05, 5.079], "volume_per_cation_site_A3": 33.76, "by_element": {"Ta": {"coordination": 6.4, "bond_A": 2.057, "bader_charge_e": 2.95}, "Zr": {"coordination": 6.7, "bond_A": 2.147, "bader_charge_e": 2.68}, "O": {"coordination": 3.4, "bond_A": 2.14, "bader_charge_e": -1.34}, "N": {"coordination": 3.5, "bond_A": 2.106, "bader_charge_e": -1.63}}, "mean_anion_shifts_from_fluorite_A": {"tetragonal_along_a": 0.36, "polar_along_c": 0.283, "antipolar_along_c": 0.277}, "rms_shift_from_the_pure_phase_A": 0.05}, "r²SCAN": {"a_b_c_A": [5.282, 5.061, 5.093]}, "PBEsol": {"a_b_c_A": [5.252, 5.04, 5.067]}, "LDA": {"a_b_c_A": [5.208, 5.005, 5.028]}, "gap_eV": {"r²SCAN+rVV10": 3.83, "r²SCAN": 3.86, "PBEsol": 3.38, "LDA": 3.37, "HSE06": 4.82}, "lowest_sites_found": [{"what": "N", "bonded_sites": ["Ta", "Zr", "Zr", "Zr"], "nearest_dopant_A": 2.2}, {"what": "N", "bonded_sites": ["Ta", "Zr", "Zr", "Zr"], "nearest_dopant_A": 2.2}]}, "monoclinic (P2₁/c)": {"search": "PET-MAD relaxed 171 starts, of which 171 kept this phase, and r²SCAN+rVV10 refined 18.", "r²SCAN+rVV10": {"a_b_c_A": [5.299, 5.123, 5.213], "angles_deg": [90.0, 90.0, 99.2], "volume_per_cation_site_A3": 34.91, "by_element": {"Ta": {"coordination": 6.4, "bond_A": 2.059, "bader_charge_e": 2.94}, "Zr": {"coordination": 6.7, "bond_A": 2.143, "bader_charge_e": 2.68}, "O": {"coordination": 3.4, "bond_A": 2.138, "bader_charge_e": -1.34}, "N": {"coordination": 3.6, "bond_A": 2.126, "bader_charge_e": -1.65}}}, "r²SCAN": {"a_b_c_A": [5.336, 5.146, 5.205], "angles_deg": [90.0, 90.0, 99.4]}, "PBEsol": {"a_b_c_A": [5.298, 5.12, 5.195], "angles_deg": [90.0, 90.0, 99.7]}, "LDA": {"a_b_c_A": [5.246, 5.079, 5.165], "angles_deg": [90.0, 90.0, 99.6]}, "gap_eV": {"r²SCAN+rVV10": 3.71, "r²SCAN": 3.76, "PBEsol": 3.26, "LDA": 3.24, "HSE06": 4.68}, "last_filled_and_first_empty_levels'_shifts_from_the_polar_phase_eV": {"HSE06": [-0.04, -0.18]}, "lowest_sites_found": [{"what": "N", "bonded_sites": ["Ta", "Zr", "Zr", "Zr"], "nearest_dopant_A": 2.2}, {"what": "N", "bonded_sites": ["Ta", "Zr", "Zr", "Zr"], "nearest_dopant_A": 2.2}]}, "antipolar orthorhombic (Pbca)": {"search": "PET-MAD relaxed 171 starts, of which 171 kept this phase, and r²SCAN+rVV10 refined 13.", "r²SCAN+rVV10": {"a_b_c_A": [5.25, 5.024, 5.08], "volume_per_cation_site_A3": 33.5, "by_element": {"Ta": {"coordination": 6.8, "bond_A": 2.067, "bader_charge_e": 2.96}, "Zr": {"coordination": 6.8, "bond_A": 2.151, "bader_charge_e": 2.68}, "N": {"coordination": 3.8, "bond_A": 2.115, "bader_charge_e": -1.63}, "O": {"coordination": 3.4, "bond_A": 2.143, "bader_charge_e": -1.34}}}, "r²SCAN": {"a_b_c_A": [5.259, 5.037, 5.094]}, "PBEsol": {"a_b_c_A": [5.238, 5.014, 5.068]}, "LDA": {"a_b_c_A": [5.201, 4.979, 5.028]}, "gap_eV": {"r²SCAN+rVV10": 3.79, "r²SCAN": 3.78, "PBEsol": 3.3, "LDA": 3.29, "HSE06": 4.79}, "last_filled_and_first_empty_levels'_shifts_from_the_polar_phase_eV": {"HSE06": [-0.12, -0.15]}, "lowest_sites_found": [{"what": "N", "bonded_sites": ["Ta", "Zr", "Zr", "Zr"], "nearest_dopant_A": 2.2}, {"what": "N", "bonded_sites": ["Ta", "Zr", "Zr", "Zr"], "nearest_dopant_A": 2.2}]}, "tetragonal (P4₂/nmc)": {"search": "PET-MAD relaxed 171 starts, of which 171 kept this phase, and r²SCAN+rVV10 refined 18.", "r²SCAN+rVV10": {"a_b_c_A": [5.213, 5.08, 5.081], "volume_per_cation_site_A3": 33.64, "by_element": {"Ta": {"coordination": 4.5, "bond_A": 1.952, "bader_charge_e": 2.9}, "Zr": {"coordination": 6.6, "bond_A": 2.153, "bader_charge_e": 2.69}, "O": {"coordination": 3.2, "bond_A": 2.141, "bader_charge_e": -1.34}, "N": {"coordination": 2.8, "bond_A": 2.053, "bader_charge_e": -1.63}}, "rms_shift_from_the_pure_phase_A": 0.12, "share_of_Hf_and_Zr_with_eight_bonds_of_those_that_vacancies_allow": 0.93}, "r²SCAN": {"a_b_c_A": [5.242, 5.092, 5.093]}, "PBEsol": {"a_b_c_A": [5.186, 5.067, 5.069]}, "LDA": {"a_b_c_A": [5.113, 5.027, 5.031]}, "gap_eV": {"r²SCAN+rVV10": 4.12, "r²SCAN": 4.16, "PBEsol": 3.59, "LDA": 3.53, "HSE06": 5.13}, "last_filled_and_first_empty_levels'_shifts_from_the_polar_phase_eV": {"HSE06": [-0.13, 0.18]}, "lowest_sites_found": [{"what": "N", "bonded_sites": ["Ta", "Zr", "Zr", "Zr"], "nearest_dopant_A": 2.1}, {"what": "N", "bonded_sites": ["Ta", "Zr", "Zr", "Zr"], "nearest_dopant_A": 2.1}]}, "non-polar orthorhombic (Pbcn)": {"search": "PET-MAD relaxed 187 starts, of which 178 kept this phase, and r²SCAN+rVV10 refined 18.", "not_found": "In r²SCAN+rVV10 it relaxed to a structure nearer to the tetragonal phase. It ended 0.12 Å rms from the pure tetragonal phase, with 0 atoms over 0.7 Å from its sites, and 4% of the way to the antipolar phase. That end lies at +28.5 meV per formula unit from the polar phase."}}, "r²SCAN+rVV10_structure_of_the_polar_phase": {"cell_A": [[10.532, 0.0, 0.0], [0.0, 10.099, 0.0], [0.0, 0.0, 10.158]], "fractional_positions": {"Ta": "0.0108 0.0147 0.0028; 0.2390 0.5138 0.2535", "Zr": "0.0155 0.0080 0.4996; 0.9847 0.2390 0.2483; 0.9838 0.2418 0.7472; 0.0160 0.5062 0.0023; 0.0136 0.5066 0.4987; 0.9845 0.7430 0.2508; 0.9852 0.7413 0.7495; 0.2358 0.0070 0.2495; 0.2344 0.0060 0.7515; 0.2651 0.2433 0.0006; 0.2654 0.2410 0.4999; 0.2347 0.5091 0.7492; 0.2654 0.7435 0.9984; 0.2662 0.7375 0.4970; 0.5148 0.0094 0.0026; 0.5153 0.0080 0.4995; 0.4867 0.2436 0.2528; 0.4845 0.2418 0.7496; 0.5166 0.5081 0.9986; 0.5139 0.5097 0.4979; 0.4826 0.7373 0.2503; 0.4845 0.7412 0.7493; 0.7360 0.0097 0.2478; 0.7334 0.0082 0.7488; 0.7684 0.2374 0.0004; 0.7647 0.2412 0.4991; 0.7353 0.5086 0.2498; 0.7345 0.5086 0.7521; 0.7642 0.7438 0.0025; 0.7646 0.7415 0.5000", "O": "0.1362 0.1401 0.1239; 0.1163 0.1419 0.3754; 0.1345 0.1432 0.6274; 0.1086 0.1413 0.8809; 0.0697 0.4098 0.1798; 0.1845 0.4080 0.4206; 0.0685 0.4081 0.6757; 0.1827 0.4084 0.9272; 0.1422 0.6393 0.1308; 0.1146 0.6378 0.3727; 0.1329 0.6438 0.6252; 0.1147 0.6455 0.8786; 0.0659 0.9075 0.1690; 0.1801 0.9047 0.4229; 0.0666 0.9092 0.6792; 0.1812 0.9132 0.9329; 0.3846 0.1132 0.1271; 0.3650 0.1049 0.3756; 0.3837 0.1050 0.6264; 0.3628 0.1083 0.8769; 0.3138 0.3508 0.1860; 0.4361 0.3346 0.4366; 0.3160 0.3406 0.6804; 0.4329 0.3400 0.9326; 0.3810 0.6032 0.1225; 0.3838 0.6059 0.6260; 0.3655 0.6069 0.8745; 0.3186 0.8424 0.1760; 0.4328 0.8402 0.4299; 0.3159 0.8400 0.6806; 0.4325 0.8421 0.9291; 0.6334 0.1470 0.1259; 0.6164 0.1436 0.3748; 0.6333 0.1449 0.6255; 0.6159 0.1435 0.8756; 0.5654 0.4116 0.1818; 0.6828 0.4095 0.4286; 0.5660 0.4110 0.6838; 0.6847 0.4113 0.9327; 0.6338 0.6437 0.1249; 0.6176 0.6458 0.3756; 0.6339 0.6436 0.6257; 0.6156 0.6458 0.8759; 0.5660 0.9111 0.1806; 0.6849 0.9113 0.4341; 0.5663 0.9099 0.6804; 0.6835 0.9111 0.9315; 0.8660 0.1056 0.3763; 0.8833 0.1057 0.6244; 0.8692 0.1033 0.8723; 0.8183 0.3419 0.1791; 0.9332 0.3388 0.4309; 0.8163 0.3402 0.6800; 0.9325 0.3436 0.9252; 0.8874 0.6078 0.1260; 0.8657 0.6050 0.3762; 0.8846 0.6053 0.6265; 0.8657 0.6132 0.8771; 0.8139 0.8353 0.1864; 0.9344 0.8387 0.4308; 0.8170 0.8393 0.6832; 0.9358 0.8525 0.9359", "N": "0.3618 0.5997 0.3702; 0.8893 0.1007 0.1204"}}, "run_times": ["one phase's search with PET-MAD, and its r²SCAN+rVV10 relaxations in our DFT code, 20 runs (96 atoms): 582 to 4,087 s each on 8 vCPUs (AMD EPYC, AMD EPYC 9755, Intel Xeon).", "tighter r²SCAN+rVV10 relaxations of the phases in our DFT code, 12 runs (96 atoms): 53 to 80 s each on 8 vCPUs (AMD EPYC 9755).", "r²SCAN+rVV10 single points in our DFT code, with a search for lower electronic states and Bader charges (96 atoms): 1,536 s on 8 vCPUs (AMD EPYC 9755).", "the phases, bands and saddle relaxed again in r²SCAN, in our DFT code, with steps from PET-MAD (96 atoms): 1,509 s on 8 vCPUs (AMD EPYC 9755).", "tighter r²SCAN relaxations of the phases in our DFT code (96 atoms): 256 s on 8 vCPUs (AMD EPYC 9755).", "r²SCAN single points in our DFT code, with a search for lower electronic states (96 atoms): 928 s on 8 vCPUs (AMD EPYC 9755).", "the phases, bands and saddle relaxed again in PBEsol, in our DFT code, with steps from PET-MAD (96 atoms): 1,777 s on 8 vCPUs (AMD EPYC 9755).", "tighter PBEsol relaxations of the phases in our DFT code (96 atoms): 212 s on 8 vCPUs (AMD EPYC 9755).", "PBEsol single points in our DFT code, with a search for lower electronic states (96 atoms): 151 s on 8 vCPUs (AMD EPYC 9755).", "the phases, bands and saddle relaxed again in LDA, in our DFT code, with steps from PET-MAD (96 atoms): 1,868 s on 8 vCPUs (AMD EPYC 9755).", "tighter LDA relaxations of the phases in our DFT code (96 atoms): 180 s on 8 vCPUs (AMD EPYC 9755).", "LDA single points in our DFT code, with a search for lower electronic states (96 atoms): 167 s on 8 vCPUs (AMD EPYC 9755).", "HSE06 single points in our DFT code, with a search for lower electronic states, 2 runs (96 atoms): 62 to 74 s each on one H100.", "r²SCAN+rVV10 single points in our DFT code, with a search for lower electronic states, 3 runs (96 atoms): 167 to 233 s each on 8 vCPUs (AMD EPYC 9755)."]}